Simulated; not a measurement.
{"formula": "LaCu2Zn", "space_group": "Pnma", "property": "Bader charges", "method": {"name": "r²SCAN, with Bader's analysis of the density", "program": "our DFT code", "known_error": "In our tests on over 100 crystals, our DFT code's and VASP's mean charges of an element differed by 0.01 e in the median, and by about 0.3 e at most, in perchlorates, where our DFT code's match a calculation with all the electrons."}, "notes": ["A Bader charge is not an oxidation state: in a salt it's usually smaller, and in an alloy it also counts how the atoms share the space.", "Our own script averages the atoms' charges, and gives any maximum of the density on a bond between two like atoms of a non-metal or metalloid to those atoms.", "Electrons between the atoms, as in an electride, count as an atom's unless the density has a maximum there."], "caution": "The crystal's structure or ground state is in some doubt; see the notes after the results.", "values": {"mean_charges_e": {"La": 1.36, "Cu": -0.51, "Zn": -0.33}, "mean_basin_volumes_Å3": {"La": 22.1, "Cu": 16.6, "Zn": 18.1}}, "structure": {"cell": {"a": 7.032, "b": 4.222, "c": 9.883}, "sites": [["La", "4c", 0.2304, 0.25, 0.1855], ["Cu", "4c", 0.0679, 0.25, 0.9015], ["Cu", "4c", 0.2557, 0.25, 0.4702], ["Zn", "4c", 0.4413, 0.25, 0.9032]], "relaxed_in": "r²SCAN", "starting_structure": "a calculated one from the Alexandria database"}, "ground_state": {"method": "r²SCAN", "program": "our DFT code", "energy_above_hull_meV_per_atom": 23, "magnetic_order": "none"}, "notes_on_the_results": {"notes": ["The remaining notes are on the crystal's structure and ground state.", "Another structure of this formula, one built by analogy with a form of LaMgCu₂, in space group P6_3/mmc, lies 6 meV per atom below the crystal."]}, "run_times": {"this_property": ["Our DFT code, r²SCAN single point with Bader charges (16 atoms, 320 k-points): 42 s on 16 vCPUs (Intel Xeon)."]}}